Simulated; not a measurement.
{"formula": "InAl3P4", "space_group": "P-43m", "property": "a dopant's or impurity's charge states, levels and formation energy", "of": {"defect": "Nb on In's site"}, "series": ["Guests on In's site in InAl3P4 (P-43m)", "Nb on In's site in different crystals"], "results": {"r²SCAN": {"method": {"name": "r²SCAN supercell at one k-point, searched from several starting structures in PBEsol, corrected for its size, and set against HSE06's band edges, with the energies of the states that are stable or nearly so from a larger supercell of 96 atoms", "program": "VASP 6.6.1 for the supercells and the alignment of the band edges, and our DFT code for the host's permittivities, gap in HSE06 and competing phases, with our own scripts for the search, the relaxations and the size correction", "known_error": "As it's run here, against 33 measured levels of 4d and 5d metals on a site (21 in Si or Ge), this method was 0.18 eV off on average, or 14% of the gap (35% at worst), and mostly too high, where guessing mid-gap is 26% off. Any that it didn't find in the gap (5) count as at its edge. That passed our mark. The tests of the method as it's run here weren't blind: the calculation, and our rules for which values count, were refined after results on those cases had been seen, though nothing was fitted to them. Formation energies were checked only for 8 interstitial 3d metals in Si, and were 0.43 eV (16%) from measured ones on average, and mostly too low.", "formation_energies": "They are VASP's, all lowered by 0.01 eV, which is our DFT code's difference from it on single points at a charge of 0, each with its own elements. That is because VASP's PAW files here are lighter."}, "values": {"host_band_gap_in_HSE06_eV": 2.4, "stable_charges": [2, 1, 0], "transition_levels": [{"charges": "+2/+1", "above_valence_band_eV": 0.47, "below_conduction_band_eV": 1.93}, {"charges": "+1/0", "above_valence_band_eV": 1.02, "below_conduction_band_eV": 1.38}], "formation_energy_with_fermi_level_at_valence_band_top_eV": {"+2": 1.23, "+1": 1.7, "0": 2.72, "-1": 5.18, "-2": 8.12}, "formation_energy_with_fermi_level_in_mid_gap_eV": 2.72, "growth_for_these_energies": {"favours_the_defect": "most", "chemical_potentials_from_elements_at_0_K_eV": {"Nb": -1.45, "In": 0.0}, "in_equilibrium_with": ["the phases into which the crystal would decompose, in its place", "solid InP from the Materials Project", "solid NbP from the Materials Project"]}, "unpaired_electrons": {"+2": 0, "+1": 1, "0": 2}, "capture_of_a_carrier": {"charge_before": 1, "captures": "electron", "zero_phonon_line_eV": 1.38, "relaxation_energy_eV": 0.15, "mean_phonon_energy_meV": 43, "huang_rhys_factor": 3.5, "classical_barrier_to_nonradiative_capture_eV": 2.53, "emission_peak_if_radiative_eV": 1.23, "emission_width_at_300_K_eV": 0.23}}, "bader_charges": {"method": "Bader's partition of r²SCAN's density in our DFT code, on VASP's structures and spins, in units of e. They are usually much smaller than formal charges.", "by_the_cell's_charge": {"+2": {"guest": 1.63, "atom_that_it_replaces": 0.95, "nearest_neighbours": [{"element": "P", "count": 4, "mean_charge": -1.74, "in_the_perfect_crystal": -1.89}]}, "+1": {"guest": 1.51, "atom_that_it_replaces": 0.95, "nearest_neighbours": [{"element": "P", "count": 4, "mean_charge": -1.86, "in_the_perfect_crystal": -1.89}]}, "0": {"guest": 1.34, "atom_that_it_replaces": 0.95, "nearest_neighbours": [{"element": "P", "count": 4, "mean_charge": -1.96, "in_the_perfect_crystal": -1.89}]}}}, "second_code": {"method": "Our DFT code repeated the stable states in r²SCAN as single points on VASP's structures and spins, with its own PAW files and its own energies of the elements. It then searched each for a lower electronic state, with the spin free and the atoms held. The structures, the band edges, any change in a larger supercell and any hydrogen-like estimate are taken from the first calculation, so those aren't checked.", "levels_above_valence_band": {"(+2/+1)": {"VASP_eV": 0.47, "dft_eV": 0.47, "difference_as_percent_of_the_gap": 0.0}, "(+1/0)": {"VASP_eV": 1.02, "dft_eV": 1.02, "difference_as_percent_of_the_gap": -0.1}}, "formation_energy_from_the_elements_in_mid_gap": {"VASP_eV": 1.27, "dft_eV": 1.27, "difference_as_percent": -0.5}, "search_by_charge": {"+2": "It found no state more than 0.05 eV lower.", "+1": "It found no state more than 0.05 eV lower.", "0": "It found no state more than 0.05 eV lower."}}, "g0w0": {"method": "Our DFT code ran G₀W₀ from r²SCAN, without spin–orbit coupling, on the host's own cell, with a k-mesh of 3×3×3, and on the defect's closed shells, with the supercell's 48 sites and one k-point. A closed shell's quasiparticle gives the level with the atoms held, and our own code corrects that for the cell's size, taking its charge as a point. VASP's energy of the relaxation that follows is added where an electron leaves, and subtracted where one arrives. A level that takes several electrons at once is the mean of its steps. These levels weren't converged in the cell's size or checked against measurements, and a d or f level can depend strongly on the functional from which G₀W₀ starts.", "host's_gap_eV": 2.68, "levels": {"(+2/+1)": {"r²SCAN's_level_as_percent_of_HSE06's_gap": 20, "G₀W₀'s_level_above_its_valence_band_eV": 0.61, "as_percent_of_its_gap": 23, "steps": [{"from_charge": 2, "to_charge": 1, "G₀W₀'s_level_with_the_atoms_held_eV": 0.74, "r²SCAN's_relaxation_energy_eV": 0.14, "change_in_a_larger_supercell_eV": 0.01}]}}}}, "HSE06": {"method": {"name": "HSE06 supercell at one k-point, with the atoms relaxed from where r²SCAN left them after a search in PBEsol, and corrected for its size, with r²SCAN's changes of energy in a larger supercell of 96 atoms", "program": "Our DFT code, after the semilocal runs in VASP 6.6.1, with our own scripts for the search, the relaxations and the size correction", "known_error": "As it's run here, against 33 measured levels of 4d and 5d metals on a site (21 in Si or Ge), this method was 0.12 eV off on average, or 10% of the gap (32% at worst), and mostly too high, where guessing mid-gap is 26% off. Any that it didn't find in the gap (6) count as at its edge. That passed our mark. The tests of the method as it's run here weren't blind: the calculation, and our rules for which values count, were refined after results on those cases had been seen, though nothing was fitted to them."}, "values": {"host_band_gap_eV": 2.4, "stable_charges": [2, 1, 0, -1], "transition_levels": [{"charges": "+2/+1", "above_valence_band_eV": 0.3, "below_conduction_band_eV": 2.1}, {"charges": "+1/0", "above_valence_band_eV": 0.92, "below_conduction_band_eV": 1.48}, {"charges": "0/-1", "above_valence_band_eV": 2.39, "below_conduction_band_eV": 0.01}], "capture_of_a_carrier": {"charge_before": 1, "captures": "electron", "zero_phonon_line_eV": 1.48, "relaxation_energy_eV": 0.18, "mean_phonon_energy_meV": 44, "huang_rhys_factor": 4.0, "classical_barrier_to_nonradiative_capture_eV": 2.4, "emission_peak_if_radiative_eV": 1.3, "emission_width_at_300_K_eV": 0.25}}}, "DD-RSH-CAM": {"method": {"name": "DD-RSH-CAM supercell at one k-point, with the atoms relaxed from where r²SCAN left them after a search in PBEsol, and corrected for its size, with r²SCAN's changes of energy in a larger supercell of 96 atoms", "program": "Our DFT code, after the semilocal runs in VASP 6.6.1, with our own scripts for the search, the relaxations and the size correction", "known_error": "As it's run here, against 31 measured levels of 4d and 5d metals on a site (21 in Si or Ge), this method was 0.17 eV off on average, or 13% of the gap (32% at worst), and mostly too high, where guessing mid-gap is 25% off. Any that it didn't find in the gap (6) count as at its edge. That passed our mark. It gave no value for 2 more. The tests of the method as it's run here weren't blind: the calculation, and our rules for which values count, were refined after results on those cases had been seen, though nothing was fitted to them."}, "values": {"host_band_gap_eV": 2.55, "stable_charges": [2, 1, 0, -1], "transition_levels": [{"charges": "+2/+1", "above_valence_band_eV": 0.37, "below_conduction_band_eV": 2.18}, {"charges": "+1/0", "above_valence_band_eV": 0.96, "below_conduction_band_eV": 1.59}, {"charges": "0/-1", "above_valence_band_eV": 2.48, "below_conduction_band_eV": 0.07}], "capture_of_a_carrier": {"charge_before": 1, "captures": "electron", "zero_phonon_line_eV": 1.59, "relaxation_energy_eV": 0.17, "mean_phonon_energy_meV": 45, "huang_rhys_factor": 3.7, "classical_barrier_to_nonradiative_capture_eV": 3.04, "emission_peak_if_radiative_eV": 1.42, "emission_width_at_300_K_eV": 0.24}}}}, "agreement": "The functionals r²SCAN, HSE06 and DD-RSH-CAM agree that this defect can turn positive (a donor level), but not on whether it can also turn negative (an acceptor level): in r²SCAN it is stable at a charge of +2, +1 and 0; in HSE06 and DD-RSH-CAM at +2, +1, 0 and −1. A level counts here however deep it is, and needn't dope the crystal. Of the levels that can be compared, (+2/+1) differs most: r²SCAN, HSE06 and DD-RSH-CAM put it 20%, 12% and 15% of the way up their gaps, and differ by 8% of the gap. These results aren't independent: the hybrids start from r²SCAN's structures and spins, or from each other's, and try no other charge, and r²SCAN takes HSE06's band edges.", "formation_energy_from_the_elements_in_mid_gap": {"about": "The guest comes from its element at 0 K, and any atom that it replaces returns to its own, so no compound limits their chemical potentials. The Fermi level is in the middle of HSE06's gap, and each method has its own lowest charge there. The elements have r²SCAN's structures and magnetic orders in each method, but for weak moments and moves worth under 0.05 eV, and any change that r²SCAN found in a larger supercell is added in each. Unless it's noted otherwise, the r²SCAN and rev-vdW-DF2 values are VASP's, shifted by our DFT code's difference from it on single points in r²SCAN. The HSE06 value comes from the same code and supercells as its levels, with no dispersion forces. The rev-vdW-DF2 value comes from single points in VASP on r²SCAN's structures and spins, at each charge within 0.5 eV of the lowest in r²SCAN. HSE06's and rev-vdW-DF2's formation energies haven't been checked against measurements. HSE06's value rests on elemental Nb, and a hybrid is poorly suited to a metal with partly filled d bands.", "r²SCAN": {"program": "VASP, shifted towards our DFT code", "charge": 0, "energy_eV": 1.27}, "HSE06": {"program": "our DFT code", "charge": 0, "energy_eV": 1.17, "by_charge_with_fermi_level_at_valence_band_top_eV": {"+2": -0.06, "+1": 0.24, "0": 1.17, "−1": 3.56}}, "rev-vdW-DF2": {"program": "VASP, shifted towards our DFT code", "charge": 0, "energy_eV": 1.51}, "agreement": {"on_the_sign": "they agree", "spread_eV": 0.34, "spread_as_percent_of_the_mean_size": 26}}, "explaining_quantities": {"about": "These are for the first supercell, and the charges that came out stable, except those whose energy is only an estimate. Each functional relaxes from the last one's structure, and stops once it's predicted to gain under 8 meV more (16 in r²SCAN, after its first step), so distances may be a few hundredths of an Å off its own minimum, or still the last one's. One k-point can split bonds that should be equal, by as much as 6% for a soft centre in a narrow gap, and so a splitting of that size doesn't show a real distortion. A guest's move off its site may be false too. Orbitals are Kohn–Sham ones at the supercell's one k-point, which misses the band edges, and count from that functional's own valence-band top with no correction for the cell's charge, so they aren't transition levels. The nearest atoms needn't all be bonded.", "host_band_edges_on_r²SCAN's_structure_with_the_mean_potentials_aligned": {"r²SCAN": {"valence_band_top_eV": 0.0, "conduction_band_bottom_eV": 2.06}, "HSE06": {"valence_band_top_eV": -0.28, "conduction_band_bottom_eV": 2.12}}, "host_static_permittivity_in_r²SCAN_principal_values": [10.2, 10.2, 10.2], "r²SCAN": {"moments_and_shares": "within VASP's atomic spheres", "nearest_atoms_of_the_replaced_atom_Å": {"P": [2.52, 2.52, 2.52, 2.52]}, "by_charge": {"+2": {"nearest_atoms_Å": {"P": [2.43, 2.43, 2.43, 2.43]}, "guest_off_its_site_Å": 0.02, "largest_move_of_a_host_atom_Å": 0.11, "the_cell's_moment_μB": 0, "highest_filled_orbital": {"eV": -0.54, "percent_on_the_guest": 1}, "lowest_empty_orbital": {"eV": 0.76, "percent_on_the_guest": 79}}, "+1": {"nearest_atoms_Å": {"P": [2.46, 2.46, 2.46, 2.46]}, "guest_off_its_site_Å": 0.01, "largest_move_of_a_host_atom_Å": 0.08, "the_cell's_moment_μB": 1, "moment_on_the_guest_μB": 0.71, "highest_filled_orbital": {"eV": 0.48, "percent_on_the_guest": 77}, "lowest_empty_orbital": {"eV": 0.96, "percent_on_the_guest": 81}}, "0": {"nearest_atoms_Å": {"P": [2.48, 2.48, 2.49, 2.49]}, "guest_off_its_site_Å": 0.01, "largest_move_of_a_host_atom_Å": 0.04, "the_cell's_moment_μB": 2, "moment_on_the_guest_μB": 1.32, "highest_filled_orbital": {"eV": 0.87, "percent_on_the_guest": 81}, "lowest_empty_orbital": {"eV": 2.11, "percent_on_the_guest": 58}}}}, "HSE06": {"moments_and_shares": "Hirshfeld's and Voronoi's, in our DFT code", "nearest_atoms_of_the_replaced_atom_Å": {"P": [2.52, 2.52, 2.52, 2.52]}, "by_charge": {"+2": {"nearest_atoms_Å": {"P": [2.4, 2.4, 2.4, 2.41]}, "guest_off_its_site_Å": 0.03, "largest_move_of_a_host_atom_Å": 0.13, "the_cell's_moment_μB": 0, "highest_filled_orbital": {"eV": -0.58, "percent_on_the_guest": 1}, "lowest_empty_orbital": {"eV": 1.24, "percent_on_the_guest": 54}}, "+1": {"nearest_atoms_Å": {"P": [2.42, 2.43, 2.43, 2.43]}, "guest_off_its_site_Å": 0.02, "largest_move_of_a_host_atom_Å": 0.11, "the_cell's_moment_μB": 1, "moment_on_the_guest_μB": 0.78, "highest_filled_orbital": {"eV": 0.26, "percent_on_the_guest": 50}, "lowest_empty_orbital": {"eV": 1.52, "percent_on_the_guest": 56}}, "0": {"nearest_atoms_Å": {"P": [2.46, 2.46, 2.46, 2.46]}, "guest_off_its_site_Å": 0.01, "largest_move_of_a_host_atom_Å": 0.06, "the_cell's_moment_μB": 2, "moment_on_the_guest_μB": 1.5, "highest_filled_orbital": {"eV": 0.68, "percent_on_the_guest": 56}, "lowest_empty_orbital": {"eV": 2.51, "percent_on_the_guest": 26}}, "-1": {"nearest_atoms_Å": {"P": [2.48, 2.48, 2.48, 2.48]}, "guest_off_its_site_Å": 0.06, "largest_move_of_a_host_atom_Å": 0.07, "the_cell's_moment_μB": 3, "moment_on_the_guest_μB": 1.87, "highest_filled_orbital": {"eV": 2.04, "percent_on_the_guest": 32}, "lowest_empty_orbital": {"eV": 2.7, "percent_on_the_guest": 18}}}}, "DD-RSH-CAM": {"moments_and_shares": "Hirshfeld's and Voronoi's, in our DFT code", "nearest_atoms_of_the_replaced_atom_Å": {"P": [2.52, 2.52, 2.52, 2.52]}, "by_charge": {"+2": {"nearest_atoms_Å": {"P": [2.4, 2.4, 2.4, 2.4]}, "guest_off_its_site_Å": 0.03, "largest_move_of_a_host_atom_Å": 0.14, "the_cell's_moment_μB": 0, "highest_filled_orbital": {"eV": -0.57, "percent_on_the_guest": 1}, "lowest_empty_orbital": {"eV": 1.48, "percent_on_the_guest": 53}}, "+1": {"nearest_atoms_Å": {"P": [2.43, 2.44, 2.44, 2.44]}, "guest_off_its_site_Å": 0.01, "largest_move_of_a_host_atom_Å": 0.1, "the_cell's_moment_μB": 1, "moment_on_the_guest_μB": 0.81, "highest_filled_orbital": {"eV": 0.12, "percent_on_the_guest": 48}, "lowest_empty_orbital": {"eV": 1.73, "percent_on_the_guest": 55}}, "0": {"nearest_atoms_Å": {"P": [2.46, 2.46, 2.46, 2.46]}, "guest_off_its_site_Å": 0.01, "largest_move_of_a_host_atom_Å": 0.07, "the_cell's_moment_μB": 2, "moment_on_the_guest_μB": 1.52, "highest_filled_orbital": {"eV": 0.52, "percent_on_the_guest": 54}, "lowest_empty_orbital": {"eV": 2.69, "percent_on_the_guest": 24}}, "-1": {"nearest_atoms_Å": {"P": [2.47, 2.47, 2.48, 2.48]}, "guest_off_its_site_Å": 0.06, "largest_move_of_a_host_atom_Å": 0.08, "the_cell's_moment_μB": 3, "moment_on_the_guest_μB": 1.87, "highest_filled_orbital": {"eV": 2.02, "percent_on_the_guest": 30}, "lowest_empty_orbital": {"eV": 2.87, "percent_on_the_guest": 16}}}}}, "structure": {"host": {"relaxed_in": "r²SCAN", "relaxed_by": "our DFT code", "cell": {"a": 5.579}, "sites": [["In", "1a", 0, 0, 0], ["Al", "3c", 0, 0.5, 0.5], ["P", "4e", 0.261, 0.261, 0.261]], "starting_structure": "an ordered model of a disordered alloy, made by putting other elements into a structure from the Materials Project or the Crystallography Open Database and relaxing it with the learned potential PET-OMat"}, "defect_in_r²SCAN": {"supercell_vectors_Å": [[-5.579, -5.579, 5.579], [-5.579, 5.579, 5.579], [-5.579, 0.0, -11.159]], "the_16_nearest_atoms_from_the_guest_by_charge_Å": {"+2": [["P", 1.4, 1.4, 1.4], ["P", 1.4, -1.41, -1.4], ["P", -1.4, -1.41, 1.4], ["P", -1.4, 1.4, -1.41], ["Al", 0.07, -2.81, 2.8], ["Al", -2.8, -2.81, -0.07], ["Al", -0.04, 2.8, 2.82], ["Al", 2.81, -2.81, 0.06], ["Al", -2.81, 0.05, 2.81], ["Al", -0.06, -2.81, -2.81], ["Al", -2.82, 2.8, 0.04], ["Al", 2.82, -0.06, 2.8], ["Al", 2.82, 2.8, -0.05], ["Al", 0.05, 2.8, -2.83], ["Al", -2.81, -0.06, -2.82], ["Al", 2.81, 0.05, -2.82]], "+1": [["P", 1.42, 1.44, 1.39], ["P", -1.42, 1.44, -1.4], ["P", -1.42, -1.45, 1.4], ["P", 1.42, -1.45, -1.4], ["Al", -2.79, 0.03, 2.79], ["Al", 2.8, -0.03, 2.78], ["Al", -2.79, -0.03, -2.79], ["Al", 2.79, 0.03, -2.8], ["Al", 0.04, -2.8, 2.79], ["Al", -0.02, 2.8, 2.8], ["Al", -0.04, -2.8, -2.8], ["Al", 0.02, 2.79, -2.81], ["Al", -2.8, -2.82, -0.04], ["Al", 2.81, -2.81, 0.03], ["Al", -2.81, 2.81, 0.03], ["Al", 2.82, 2.81, -0.04]], "0": [["P", 1.44, 1.43, 1.43], ["P", -1.44, 1.43, -1.43], ["P", 1.44, -1.44, -1.43], ["P", -1.44, -1.44, 1.43], ["Al", -0.01, 2.79, 2.79], ["Al", 0.01, -2.79, 2.79], ["Al", 0.01, 2.79, -2.79], ["Al", -0.01, -2.79, -2.79], ["Al", -2.79, -2.79, -0.01], ["Al", -2.79, 2.79, 0.01], ["Al", 2.8, -0.01, 2.79], ["Al", -2.79, 0.0, 2.79], ["Al", -2.79, -0.01, -2.79], ["Al", 2.79, -2.79, 0.01], ["Al", 2.8, 2.79, -0.01], ["Al", 2.79, 0.01, -2.8]]}}}, "notes": {"on all the methods": ["Charges from +2 to −2 were calculated, in a supercell of 48 atoms whose images lie 9.7 Å apart. There, at one mean-value k-point, away from Γ, VASP relaxed 35 defect structures with PBEsol, and then, with r²SCAN, the best at each charge that the defect held. A relaxation stops, often at its first step in the second functional, once it is predicted to gain under 4 meV more in the first or 8 meV in the second (16 after its first step), and that gain is counted. One that runs out of steps may have up to 50 meV left. The size correction (after Kumagai and Oba) uses a static permittivity of 10.2. Of the structures in PBEsol, 16 began from random distortions, at charges of +2, +1, 0 and −1. Where PBEsol left other forms near the best there, the lowest few were relaxed in r²SCAN too. That stage found no clearly lower state that is counted.", "Only the nearest neighbours are listed, so longer bonds may be left out.", "Every value leaves out spin–orbit coupling, which in r²SCAN narrows the host's gap by 0.04 eV (2%).", "The host was relaxed with its symmetry kept. On a coarser k-mesh that both codes took, VASP's gap with the supercell's PAW files differs from our DFT code's in HSE06 by +0.001 eV (+0.1%), and in DD-RSH-CAM by +0.004 eV (+0.1%).", "DD-RSH-CAM's share of exact exchange comes from the electronic permittivity in r²SCAN, and wasn't made self-consistent. Fitted to the screening in the random-phase approximation on r²SCAN's bands, its inverse range is 1.23 Å⁻¹.", "The search can still miss a lower structure. In 91 settled defects of a random sample, twelve further random starting structures at each charge that they held lowered the least energy at some Fermi level by over 0.1 eV in 11, in r²SCAN's first supercell. The median of those falls was 0.4 eV (17% of the gap), and the largest 1.9 eV. Counting unstable charges too, 27 of 424 states fell by over 0.1 eV. This record's values include no such further random structures.", "To scale any error here, 0.1 eV is 4.2% of this crystal's gap in HSE06. The tests and other runs of ours that the methods' notes cite mostly used earlier builds of the programs."], "on r²SCAN": ["Aligned by the mean electrostatic potential, HSE06's valence-band top lies 0.28 eV below r²SCAN's, and its conduction-band bottom 0.06 eV above r²SCAN's, whose gap is 2.06 eV with the supercell's settings. Unless it is said below, a deep level stays put while those edges move, so its depth changes by that edge's shift.", "With r²SCAN, VASP also relaxed the states that are stable or nearly so in a larger supercell, of 96 atoms whose images lie 13.7 Å apart, and corrected them likewise. That changed their energies by −0.03 eV at +2, −0.03 eV at +1, −0.03 eV at 0 and −0.05 eV at −1. The results include those changes, while the structures and the relaxation that follows a capture are the first cell's. Any other charge takes the change of the nearest one that was repeated. Counting from the valence-band top, the first cell alone gave (+2/+1) at 0.47 eV; (+1/0) at 1.02 eV.", "No negative state was found to be stable in the gap (though the crossing (0/−1) lies only 0.06 eV inside the conduction band).", "At a charge of +2, it has 4 P at 2.43 Å, where In had 4 P at 2.52 Å. At a charge of +1, with one unpaired electron and 84% of the atoms' spin on one Nb, it has 4 P at 2.46 Å, where In had 4 P at 2.52 Å. At a charge of 0, with two unpaired electrons and 85% of the atoms' spin on one Nb, it has 4 P at 2.49 Å, where In had 4 P at 2.52 Å.", "These energies put the crystal 12 meV per atom above its competing phases of other formulas, which is within the functional's error, so it is taken as level with them, which narrows the chemical potentials' range or fixes them.", "At a charge of +1 the defect can capture an electron from the conduction-band bottom, which frees 1.38 eV. The atoms then move, by 0.9 amu^½ Å in mass-weighted distance, and give 0.15 eV to phonons, so the emission peaks at 1.23 eV. Of that relaxation, 0.05 eV is the correction for the cell's size, mostly for the ions' polarisation beyond it. The motion and its forces are only those within the cell. By the forces that set off that motion, the phonons' mean energy is 43 meV, and so the Huang–Rhys factor is 3.5. That makes the band 0.19 eV wide at half its height in the cold, and 0.23 eV at 300 K. The two states' parabolas cross 2.5 eV up, which is the classical barrier to capture without light. Any error in HSE06's gap passes into these energies. Stiff modes rule the phonons' mean energy, so the Huang–Rhys factor is a lower bound. This isn't the light of a transition within Nb's own d or f shells, which wasn't calculated. In our tests of an earlier version of this method in GaN, emission peaks were 0.15 to 0.9 eV too low, or 4 to 26% of its gap.", "Where Nb has a partly filled d or f shell, its levels are less sure, since r²SCAN misplaces such a shell.", "HSE06 often makes so wide a gap too narrow, by a few tenths of an eV or, in the widest, by over 2 eV, so levels may lie further from one edge or both than is given, and one just inside the true gap may be missed. The edges' error also passes into the formation energies of charged states, and of those with a shallow or localised carrier.", "The chemical potentials rest on energies at 0 K in r²SCAN, by our DFT code, of the elements, the host and any competing phases, each relaxed within its symmetry and searched for lower magnetic states in small cells. Those phases were picked from lists of known and predicted crystals by earlier calculations and learned potentials' estimates, so one may have been missed. Unmeasured cells that seem to be only the host with a little of the guest weren't counted.", "The formation energy depends only on the difference between the two chemical potentials, and other pairs may give the same."], "on HSE06": ["Our DFT code then relaxed the perfect cell and five of the defect's structures in HSE06, on the same lattice. The perfect cell's atoms moved by up to 0.01 Å, which gained 0.00 eV, and the defect's structures were given the same moves beforehand. The valence-band top and the gap of 2.40 eV are HSE06's by our DFT code for the crystal's own cell, whose atoms were relaxed likewise, but on a k-mesh and with its symmetry kept. That hardly changed the gap.", "At each structure's end our DFT code searched for a lower electronic state, with the net spin free. The atoms were held in that search, so it can miss a state that is lower only once they have moved. For the states that count it found none more than 0.03 eV lower.", "With r²SCAN, VASP also relaxed the states that are stable or nearly so in a larger supercell, of 96 atoms whose images lie 13.7 Å apart, and corrected them likewise. That changed their energies by −0.03 eV at +2, −0.03 eV at +1, −0.03 eV at 0 and −0.05 eV at −1. HSE06 wasn't run in that cell, and its energies at those charges are given the same changes. Any other charge takes the change of the nearest one that was repeated.", "As the Fermi level rises through the gap, the defect's charge goes from +2 to +1, then 0, then −1. (+2/+1) lies 0.30 eV above the valence-band top and 2.10 eV below the conduction-band bottom. (+1/0) lies 0.92 eV above the valence-band top and 1.48 eV below the conduction-band bottom. (0/−1) lies 2.39 eV above the valence-band top and 0.01 eV below the conduction-band bottom.", "Counting from the valence-band top, the study from r²SCAN's energies, in the same gap, has (+2/+1) at 0.47 eV; (+1/0) at 1.02 eV.", "At a charge of +2, it has 4 P at 2.40 Å, where In had 4 P at 2.52 Å. At a charge of +1, with one unpaired electron and 78% of the atoms' spin on one Nb, it has 4 P at 2.43 Å, where In had 4 P at 2.52 Å. At a charge of 0, with two unpaired electrons and 75% of the atoms' spin on one Nb, it has 4 P at 2.46 Å, where In had 4 P at 2.52 Å. At a charge of −1, with three unpaired electrons and 62% of the atoms' spin on one Nb, it has 4 P at 2.48 Å, where In had 4 P at 2.52 Å.", "The defect's own relaxation in HSE06 gained 0.02 eV at +2, 0.01 eV at +1, 0.01 eV at 0, 0.01 eV at −1 and 0.01 eV at −2.", "At a charge of +1 the defect can capture an electron from the conduction-band bottom, which frees 1.48 eV. The atoms then move, by 1.0 amu^½ Å in mass-weighted distance, and give 0.18 eV to phonons, so the emission peaks at 1.30 eV. Of that relaxation, 0.06 eV is the correction for the cell's size, mostly for the ions' polarisation beyond it. The motion and its forces are only those within the cell. By the forces that set off that motion, the phonons' mean energy is 44 meV, and so the Huang–Rhys factor is 4.0. That makes the band 0.21 eV wide at half its height in the cold, and 0.25 eV at 300 K. The two states' parabolas cross 2.4 eV up, which is the classical barrier to capture without light. Any error in HSE06's gap passes into these energies. Stiff modes rule the phonons' mean energy, so the Huang–Rhys factor is a lower bound. This isn't the light of a transition within Nb's own d or f shells, which wasn't calculated. This hybrid's light, as it's calculated here, wasn't checked against measurement.", "Where Nb has a partly filled d or f shell, its levels are less sure, since its starting structures and spins come from semilocal functionals, and a hybrid too can misplace such a shell.", "The level (0/−1) lies so near the conduction-band bottom that the charge −1 may not be stable. HSE06 often makes so wide a gap too narrow, by a few tenths of an eV or, in the widest, by over 2 eV, so levels may lie further from one edge or both than is given, and one just inside the true gap may be missed."], "on DD-RSH-CAM": ["Our DFT code then relaxed the perfect cell and five of the defect's structures in DD-RSH-CAM, on the same lattice. The perfect cell's atoms hardly moved. The valence-band top and the gap of 2.55 eV are DD-RSH-CAM's by our DFT code for the crystal's own cell, whose atoms were relaxed likewise, but on a k-mesh and with its symmetry kept. That hardly changed the gap. DD-RSH-CAM's share of exact exchange falls from 100% at short range to 13% at long range, which is the inverse of the crystal's electronic permittivity, and is half way between at 0.4 Å.", "At each structure's end our DFT code searched for a lower electronic state, with the net spin free. The atoms were held in that search, so it can miss a state that is lower only once they have moved. For the states that count it found none more than 0.03 eV lower.", "With r²SCAN, VASP also relaxed the states that are stable or nearly so in a larger supercell, of 96 atoms whose images lie 13.7 Å apart, and corrected them likewise. That changed their energies by −0.03 eV at +2, −0.03 eV at +1, −0.03 eV at 0 and −0.05 eV at −1. DD-RSH-CAM wasn't run in that cell, and its energies at those charges are given the same changes. Any other charge takes the change of the nearest one that was repeated.", "As the Fermi level rises through the gap, the defect's charge goes from +2 to +1, then 0, then −1. (+2/+1) lies 0.37 eV above the valence-band top and 2.18 eV below the conduction-band bottom. (+1/0) lies 0.96 eV above the valence-band top and 1.59 eV below the conduction-band bottom. (0/−1) lies 2.48 eV above the valence-band top and 0.07 eV below the conduction-band bottom.", "Counting from the valence-band top, the study from r²SCAN's energies, in HSE06's gap of 2.4 eV, has (+2/+1) at 0.47 eV; (+1/0) at 1.02 eV. That puts (+2/+1) 1.93 eV and (+1/0) 1.38 eV below HSE06's conduction-band bottom.", "At a charge of +2, it has 4 P at 2.40 Å, where In had 4 P at 2.52 Å. At a charge of +1, with one unpaired electron and 81% of the atoms' spin on one Nb, it has 4 P at 2.44 Å, where In had 4 P at 2.52 Å. At a charge of 0, with two unpaired electrons and 76% of the atoms' spin on one Nb, it has 4 P at 2.46 Å, where In had 4 P at 2.52 Å. At a charge of −1, with three unpaired electrons and 62% of the atoms' spin on one Nb, it has 4 P at 2.47 Å, where In had 4 P at 2.52 Å.", "The defect's own relaxation in DD-RSH-CAM gained 0.03 eV at +2, 0.02 eV at +1, 0.01 eV at 0, 0.01 eV at −1 and 0.01 eV at −2.", "At a charge of +1 the defect can capture an electron from the conduction-band bottom, which frees 1.59 eV. The atoms then move, by 1.0 amu^½ Å in mass-weighted distance, and give 0.17 eV to phonons, so the emission peaks at 1.42 eV. Of that relaxation, 0.06 eV is the correction for the cell's size, mostly for the ions' polarisation beyond it. The motion and its forces are only those within the cell. By the forces that set off that motion, the phonons' mean energy is 45 meV, and so the Huang–Rhys factor is 3.7. That makes the band 0.20 eV wide at half its height in the cold, and 0.24 eV at 300 K. The two states' parabolas cross 3.0 eV up, which is the classical barrier to capture without light. Any error in DD-RSH-CAM's gap passes into these energies. Stiff modes rule the phonons' mean energy, so the Huang–Rhys factor is a lower bound. This isn't the light of a transition within Nb's own d or f shells, which wasn't calculated. This hybrid's light, as it's calculated here, wasn't checked against measurement.", "Where Nb has a partly filled d or f shell, its levels are less sure, since its starting structures and spins come from semilocal functionals, and a hybrid too can misplace such a shell.", "The level (0/−1) lies so near the conduction-band bottom that the charge −1 may not be stable."]}, "run_times": ["HSE06 single point, with a search for lower states, in our DFT code, 2 runs (48 atoms): 54 to 218 s each on 8 vCPUs (AMD EPYC, Intel Xeon).", "HSE06 relaxation, with a search for lower states, in our DFT code, 6 runs (48 atoms): 34 to 306 s each on 8 vCPUs (AMD EPYC, Intel Xeon).", "HSE06 band edges of the host in our DFT code, 2 runs (8 atoms): 5 to 9 s each on 16 vCPUs (AMD EPYC).", "HSE06 relaxation of the host's own cell in our DFT code (8 atoms): 13 s on 8 vCPUs (AMD EPYC).", "DD-RSH-CAM single point, with a search for lower states, in our DFT code, 2 runs (48 atoms): 67 to 130 s each on 8 vCPUs (AMD EPYC, Intel Xeon).", "DD-RSH-CAM relaxation, with a search for lower states, in our DFT code, 6 runs (48 atoms): 33 to 835 s each on 8 vCPUs (AMD EPYC, Intel Xeon).", "DD-RSH-CAM band edges of the host in our DFT code, 2 runs (8 atoms): 6 to 10 s each on 16 vCPUs (AMD EPYC).", "DD-RSH-CAM relaxation of the host's own cell in our DFT code (8 atoms): 36 s on 8 vCPUs (Intel Xeon).", "HSE06 single point of a reference in our DFT code, 2 runs (1 atoms): 15 to 20 s each on 8 vCPUs (AMD EPYC).", "r²SCAN single point, with a search for lower states, in our DFT code, 4 runs (48 atoms): 22 to 47 s each on 8 vCPUs (AMD EPYC, Intel Xeon).", "r²SCAN single point of a reference in our DFT code, 2 runs (1 atoms): 4 s each on 8 vCPUs (AMD EPYC).", "G₀W₀ of the host in our DFT code (8 atoms): 8 s on 16 vCPUs (Intel Xeon).", "G₀W₀ of a doped supercell in our DFT code (48 atoms): 30 s on 16 vCPUs (Intel Xeon)."]}